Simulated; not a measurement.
{"formula": "Na2TaNbN4", "space_group": "P2/m", "property": "spin–orbit splittings at the band edges", "method": {"name": "r²SCAN with spin–orbit coupling", "program": "dft", "known_error": "In our tests on 11 semiconductors with no atom heavier than tellurium, r²SCAN's split-off energies were typically 5% under the measured ones (in Carrier and Wei, arXiv:cond-mat/0403409), while its gaps are usually too narrow, and its spin splittings have had only one test against measurement (Sakano et al., arXiv:1205.3005)."}, "notes": ["The bands, and so the gap, were made self-consistent with spin–orbit coupling, with no atom moved.", "The crystal has an inversion, which with time reversal keeps every level twofold, so no band's spins are split.", "The remaining notes are on the crystal's structure and ground state.", "The gap in r²SCAN is typically 20 to 30% too narrow, by our tests."], "values": {"r²SCAN_gap_without_the_coupling_eV": 1.39, "r²SCAN_gap_with_the_coupling_eV": 1.35, "valence_top_at": "Γ", "conduction_bottom_at": "Γ", "valence_spin_splitting_meV": 0, "valence_spin_splitting_coefficient_α_eV_Å": 0, "conduction_spin_splitting_meV": 0, "conduction_spin_splitting_coefficient_α_eV_Å": 0}, "structure": {"cell": {"a": 5.41, "b": 3.124, "c": 5.913, "beta": 107.76}, "sites": [["Na", "1a", 0, 0, 0], ["Na", "1e", 0.5, 0.5, 0], ["Ta", "1f", 0, 0.5, 0.5], ["Nb", "1g", 0.5, 0, 0.5], ["N", "2m", 0.23, 0, 0.6935], ["N", "2n", 0.2678, 0.5, 0.3068]], "relaxed_in": "r²SCAN", "starting_structure": "a calculated one from the Alexandria database"}, "ground_state": {"method": "r²SCAN", "program": "dft", "energy_above_hull_meV_per_atom": 7, "magnetic_order": "none"}, "notes_on_the_results": {"notes": ["Without the coupling, neither edge is a threefold level that lies clear of the other bands, so no split-off energy is given."]}, "run_times": {"this_property": ["r²SCAN+SOC single point with band energies (8 atoms, 100 k-points, with a search for the band edges over many further k-points): 11 s on 16 vCPUs (AMD EPYC)."]}}